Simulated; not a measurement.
{"material": "amorphous Ge₅Se₈₅Te₁₀", "nominal_atomic_percent": {"Ge": 5.0, "Se": 85.0, "Te": 10.0}, "how_its_cells_were_made": "A learned potential (a NEP) cooled 6 melts of about 100 atoms (starting temperature 1200 K) at 0.7 K/ps, under 0.3 GPa, and another, PET-MAD, annealed them. VASP, in r²SCAN+rVV10 without spin, then relaxed each glass's atoms and volume at 0 K. The melts were cooled under a load, which was chosen to bring six trial glasses near their measured densities. So fast a quench leaves more disorder than a real glass has, and the composition may really crystallise or unmix.", "cell": "Number 4 of 6. One cell's values scatter about the glass's.", "atoms_in_the_cell": {"Ge": 5, "Se": 85, "Te": 10}, "structure": {"method": "A learned potential's quench, last relaxed in r²SCAN+rVV10 by our DFT code.", "cubic_cell_side_angstrom": 14.695, "positions_angstrom": {"Ge": [[6.89, 14.48, 12.62], [11.72, 9.0, 4.36], [13.74, 3.73, 5.63], [4.73, 1.94, 14.43], [11.92, 6.09, 6.35]], "Se": [[4.8, 14.42, 11.42], [5.35, 10.17, 3.72], [2.66, 2.79, 7.42], [8.48, 0.01, 10.8], [1.21, 4.28, 4.65], [3.47, 0.22, 13.32], [1.93, 10.0, 13.66], [1.82, 6.72, 10.53], [4.07, 10.25, 14.5], [0.54, 6.25, 3.58], [10.66, 8.93, 9.78], [8.78, 4.75, 0.97], [7.12, 1.73, 5.06], [11.98, 1.94, 1.68], [7.54, 5.75, 11.85], [12.89, 10.99, 0.71], [1.05, 8.1, 8.79], [3.99, 12.93, 8.18], [2.69, 2.21, 9.66], [6.89, 13.16, 14.53], [11.78, 6.99, 1.37], [11.99, 4.75, 4.39], [6.55, 7.68, 0.85], [14.07, 7.39, 13.19], [0.28, 2.16, 9.79], [1.0, 1.76, 0.56], [9.36, 8.3, 13.25], [2.19, 0.79, 6.24], [0.24, 11.72, 1.69], [11.28, 8.91, 12.01], [0.16, 12.52, 7.56], [5.26, 6.43, 7.51], [10.73, 6.52, 9.46], [6.16, 2.84, 9.76], [4.07, 4.26, 14.26], [5.53, 12.23, 2.62], [11.7, 2.34, 10.93], [12.84, 8.29, 6.3], [9.66, 7.87, 4.04], [10.75, 13.52, 12.9], [13.15, 8.6, 2.4], [11.75, 14.26, 2.05], [9.14, 2.3, 3.97], [13.14, 11.07, 8.43], [13.68, 12.58, 11.55], [10.05, 1.53, 7.67], [7.83, 11.1, 11.52], [9.77, 6.3, 7.36], [9.73, 12.09, 7.25], [3.03, 0.15, 2.64], [5.54, 8.29, 10.78], [1.08, 7.02, 0.05], [5.01, 1.27, 2.04], [3.35, 4.61, 1.76], [4.66, 7.91, 14.23], [13.52, 1.38, 5.49], [1.96, 10.43, 11.33], [6.32, 3.74, 5.95], [6.55, 7.99, 8.64], [0.48, 3.33, 13.57], [11.3, 12.35, 9.08], [1.42, 6.63, 6.97], [10.16, 3.23, 9.43], [5.57, 4.62, 11.2], [3.39, 12.67, 1.76], [14.53, 13.16, 3.5], [6.86, 2.06, 13.39], [13.36, 4.79, 7.74], [7.79, 11.83, 8.48], [9.75, 8.14, 1.62], [5.41, 4.69, 2.89], [4.21, 14.27, 6.27], [5.86, 7.0, 3.02], [5.8, 10.49, 5.99], [11.39, 11.36, 4.39], [8.67, 13.43, 3.59], [9.46, 13.7, 1.37], [7.44, 3.81, 8.06], [7.05, 14.02, 9.05], [5.58, 10.62, 11.03], [14.55, 5.86, 11.45], [9.02, 11.17, 4.0], [14.67, 5.39, 1.41], [14.18, 2.2, 2.35], [1.31, 12.68, 11.28]], "Te": [[8.38, 2.22, 1.51], [10.4, 1.39, 12.99], [14.58, 1.29, 12.09], [9.42, 4.62, 13.22], [8.23, 10.63, 13.97], [1.01, 11.69, 5.35], [3.56, 7.51, 5.91], [12.31, 0.53, 7.61], [13.04, 13.29, 14.05], [3.59, 10.52, 7.3]]}}, "density": {"method": "The volume that VASP's r²SCAN+rVV10 gave after the learned potential's quench.", "known_error": "It was about 4% under the measured density in 32 chalcogenide glasses and films.", "g_per_cm3": 4.37}, "thermal_conductivity": {"method": "Calculated by the harmonic theory of Allen and Feldman, in r²SCAN+rVV10 without spin, by our plane-wave PAW DFT code. That relaxed the cell's atoms again at its volume, to 0.003 eV/Å, and found its force constants by perturbation theory, at 300 eV and Γ. They were interpolated to 4×4×4 wavevectors, with the long-ranged forces of the Born charges. A mode's diffusivity sums its couplings to the others by the heat flux, and we gave that sum's delta function a Gaussian's standard deviation of 0.33 meV, which is four spacings of the lower half of the modes. The modes have Bose–Einstein statistics, and the structure is frozen at every temperature. Anharmonicity, the long free paths of sound waves, any electrons' heat and a film's interfaces are left out.", "known_error": "It usually reads low, and it failed its check on changes. For about 35 chalcogenide glasses and films at room temperature, it gave a median of about 0.75 of the measured value, and 0.6 to 1.15 for eight in ten. Most bulk selenides read about 0.7, as did Ge₂Sb₂Te₅, the best-measured film, while one laboratory's films and two Te-rich glasses mostly read high. It followed the changes among bulk Ge–Ga–Se glasses, but among like tellurides it did worse than assuming none. Other temperatures are unchecked, and many such glasses soften or crystallise below 600 K.", "at_300_k_w_per_m_k": 0.135, "along_x_y_and_z_at_300_k_w_per_m_k": [0.115, 0.128, 0.162], "by_temperature_w_per_m_k": {"100 K": 0.126, "150 K": 0.131, "200 K": 0.133, "250 K": 0.134, "300 K": 0.135, "400 K": 0.136, "500 K": 0.136, "600 K": 0.136}}, "dielectric_response": {"method": "Perturbation theory in r²SCAN+rVV10 by our DFT code, on one shifted k-point, with the ions' part from the harmonic modes at Γ. One soft mode can dominate that part in a cell.", "known_error": "These weren't checked against measurements, and defect levels in a quenched cell's gap can inflate them. In 99 chalcogenide cells the electronic constant was a median 6% above that of a method in VASP, and the static one 9%.", "electronic_dielectric_constant": 8.1, "static_dielectric_constant": 11.9, "mean_born_charges_e": {"Ge": 2.4, "Se": -0.24, "Te": 0.81}}, "run_times": ["r²SCAN+rVV10 relaxation, perturbation theory with a field and Allen–Feldman sums in our DFT code (100 atoms): 1,393 s on 16 vCPUs (AMD EPYC)."]}